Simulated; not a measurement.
{"formula": "V8Ga3", "space_group": "C2/m", "property": "Bader charges", "method": {"name": "r²SCAN, with Bader's analysis of the density", "program": "our DFT code", "known_error": "In our tests on over 100 crystals, our DFT code's and VASP's mean charges of an element differed by 0.01 e in the median, and by about 0.3 e at most, in perchlorates, where our DFT code's match a calculation with all the electrons."}, "notes": ["Sites are numbered by element in the order of the structure's list, and are given only where an element's atoms differ by 0.05 e or more.", "A Bader charge is not an oxidation state: in a salt it's usually smaller, and in an alloy it also counts how the atoms share the space.", "Our own script averages the atoms' charges, and gives any maximum of the density on a bond between two like atoms of a non-metal or metalloid to those atoms.", "Electrons between the atoms, as in an electride, count as an atom's unless the density has a maximum there.", "The remaining notes are on the crystal's structure and ground state.", "r²SCAN can give a metal moments that are too large, or that the real one lacks, and can choose the wrong order."], "structure": {"cell": {"a": 9.059, "b": 3.218, "c": 10.696, "beta": 104.45}, "sites": [["V", "4i", 0.1598, 0, 0.2655], ["V", "4i", 0.265, 0, 0.9055], ["V", "4i", 0.3639, 0, 0.5484], ["V", "4i", 0.4473, 0, 0.1787], ["Ga", "2a", 0, 0, 0], ["Ga", "4i", 0.1051, 0, 0.6419]], "relaxed_in": "r²SCAN", "starting_structure": "a calculated one from the Alexandria database"}, "values": {"mean_charges_e": {"V": 0.33, "Ga": -0.89}, "charges_of_unlike_sites_e": {"V1": 0.32, "V2": 0.35, "V3": 0.4, "V4": 0.27, "Ga1": -0.93, "Ga2": -0.87}, "mean_basin_volumes_Å3": {"V": 12.5, "Ga": 16.9}}, "ground_state": {"method": "r²SCAN", "program": "our DFT code", "energy_above_hull_meV_per_atom": 65, "magnetic_order": "antiferromagnetic"}, "run_times": {"this_property": ["Our DFT code, r²SCAN single point with Bader charges (11 atoms, 640 k-points, spin-polarised): 2.9 min on 16 vCPUs (AMD EPYC)."]}}